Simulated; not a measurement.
{"formula": "IrPtCu2", "space_group": "R-3m", "property": "relaxed structure and formation energy", "method": {"name": "r²SCAN", "program": "dft", "known_error": "On alloys and other crystals with few anions or none in our tests, it missed measured formation enthalpies by 0.05 eV per atom and volumes by 1.5% on average. Its competing phases and elements may have used any of our builds. Put on one zero, their energies agreed within 0.13 meV per atom in nine of ten, but about one magnetic run in fifty ended in another state."}, "notes": ["A learned potential took the relaxation's first steps, and DFT finished it. No distortion of lower symmetry was looked for, except any that an order of spins or orbitals brings, so the crystal may be unstable against one.", "The values with spin–orbit coupling rest on a further run, with no atom moved and the spins started along c. All the others leave it out.", "The hull is built from a list of measured and predicted phases of these elements, in the same method. Most of those were relaxed by a learned potential and then loosely by DFT, which in a few left the potential's cell as it was.", "In our tests the cohesive energies of 22 transition metals missed by 0.4 eV per atom on average, and a compound carries its elements' errors in proportion.", "The states at the Fermi level are averaged over about 0.1 eV.", "The formation energy is relative to fcc Ir, fcc Pt and fcc Cu.", "Our list of phases has no other structure of this formula, so none was compared."], "caution": "Some of these results are doubtful; see the notes after them.", "values": {"formation_energy_eV_per_atom": -0.038, "energy_above_hull_meV_per_atom": 87, "cohesive_energy_eV_per_atom": 5.19, "band_gap_eV": 0.0, "states_at_fermi_level_per_eV_per_atom": 0.89, "unenhanced_sommerfeld_coefficient_mJ_per_K2_per_mol_of_atoms": 2.09, "density_g_per_cm3": 15.98, "volume_Å3_per_atom": 13.37, "magnetic_order": "ferromagnetic", "kind_of_order_is_decided_in_this_method": false, "net_moment_μB_per_formula_unit": 0.41, "formation_energy_with_spin_orbit_eV_per_atom": -0.046, "band_gap_with_spin_orbit_eV": 0.0, "dimensions_of_bonding": 3, "is_polar": false, "nearest_neighbours_Å": {"Ir–Cu": 2.62, "Pt–Cu": 2.65}, "neighbours": {"Ir": "6 Cu at 2.62 Å and 6 Ir at 2.69 Å [cuboctahedron]", "Pt": "6 Cu at 2.65 Å and 6 Pt at 2.69 Å [cuboctahedron]", "Cu": "3 Ir at 2.62 Å, 3 Pt at 2.65 Å and 6 Cu at 2.69 Å [cuboctahedron]"}, "lowest_mixture_of_other_formulas": [{"formula": "PtCu3", "space_group": "Pm-3m", "share_of_atoms": 0.5, "formation_energy_eV_per_atom": -0.158, "structure_is_from": "the Materials Project"}, {"formula": "PtCu", "space_group": "R-3m", "share_of_atoms": 0.25, "formation_energy_eV_per_atom": -0.184, "structure_is_from": "the Materials Project"}, {"formula": "Ir", "share_of_atoms": 0.25}], "energy_above_that_mixture_meV_per_atom": 87}, "structure": {"cell": {"a": 2.692, "c": 25.557}, "sites": [["Ir", "3a", 0, 0, 0], ["Pt", "3b", 0, 0, 0.5], ["Cu", "6c", 0, 0, 0.2509]], "relaxed_in": "r²SCAN", "before_relaxation": {"source": "a calculated one from the Alexandria database", "space_group": "R-3m", "cell": {"a": 2.714, "c": 25.887}, "sites": [["Ir", "3a", 0, 0, 0], ["Pt", "3b", 0, 0, 0.5], ["Cu", "6c", 0, 0, 0.2504]]}}, "notes_on_the_results": {"notes": ["The magnetic order is undecided, since the lowest states are too close to rank with confidence. DFT often gives a metal weak moments that the real one lacks, so this one's may not be real.", "Its states at the Fermi level have no value with spin–orbit coupling, since the ground state and the further runs with it and without it don't all have the same net moment, which may or may not be the coupling's doing.", "The moments vanish in a run with spin–orbit coupling, so the magnetic order that is given may exist only without it."]}, "run_times": {"relaxation_and_ground_state": ["The learned potential PET-MAD, first guess at the structure, which DFT may not use (4 atoms): 12 s on 4 vCPUs (AMD EPYC).", "r²SCAN single point, 7 runs: from 5 s (4 atoms, 675 k-points, light settings) to 11 s (8 atoms, 361 k-points, spin-polarised, light settings) on 4 vCPUs (AMD EPYC), summing to 55 s.", "r²SCAN single point, 3 runs (8 atoms, spin-polarised): from 9 s (392 k-points, light settings) to 59 s (2,700 k-points) on 16 vCPUs, summing to 80 s.", "r²SCAN relaxation (4 atoms, 784 k-points, spin-polarised, 4 steps): 16 s on 4 vCPUs (AMD EPYC).", "r²SCAN relaxation, 5 runs (spin-polarised): from 11 s (8 atoms, 392 k-points, 4 steps) to 46 s (8 atoms, 2,700 k-points, 4 steps) on 16 vCPUs (AMD EPYC), summing to 2.0 min.", "r²SCAN single point with band energies (4 atoms, 5,400 k-points, bands at 438 k-points, spin-polarised): 11 s on 16 vCPUs (AMD EPYC).", "r²SCAN single point with density of states (4 atoms, 2,646 k-points, spin-polarised): 12 s on 16 vCPUs (AMD EPYC).", "r²SCAN+SOC single point with density of states, 2 runs (4 atoms, 2,646 k-points): 28 to 31 s each on 16 vCPUs (AMD EPYC).", "r²SCAN+SOC single point with density of states (4 atoms, 2,646 k-points): 5.4 min on 16 vCPUs (Intel Xeon).", "Together these used 2.8 vCPU-hours."]}}